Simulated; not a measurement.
{"formula": "K3PaTa2O9", "space_group": "P-3m1", "property": "refractive index and optical absorption", "method": {"name": "r²SCAN by independent particles, moved to HSE06's gap, without excitons, local fields, phonons or spin–orbit coupling", "program": "dft", "known_error": "In our tests on 54 crystals with direct gaps over 1.2 eV, it missed the refractive index measured below the gap by 3% on average, while Abbe numbers were about a quarter too high, and absorption near the edge was often only half the measured."}, "notes": ["If p, d or f levels of Pa form a band edge, spin–orbit coupling mixes them, which can brighten a weak or forbidden transition, though not one that parity forbids, and can shrink the spread between polarisations. r²SCAN misplaces the f levels of Pa, so the transitions from or to them are unreliable.", "The onsets share the error of HSE06's gap. In our three tests on gaps that end in an empty f level, HSE06 without spin–orbit coupling lay 0 to 1.1 eV above the measured optical gap.", "The remaining notes are on the crystal's structure and ground state.", "Few compounds of Pa have been made, so a missing competing phase is likelier than usual.", "Where empty 5f levels set the gap, that in r²SCAN can be far narrower than a hybrid functional's, and we haven't tested it against measurement.", "With spin–orbit coupling a gap in r²SCAN is usually too narrow, so it needn't be nearer the real one than the gap without."], "caution": "Some of these results are doubtful; see the notes after them.", "structure": {"cell": {"a": 5.807, "c": 7.142}, "sites": [["K", "1a", 0, 0, 0], ["K", "2d", "1/3", "2/3", 0.3303], ["Pa", "1b", 0, 0, 0.5], ["Ta", "2d", "1/3", "2/3", 0.8443], ["O", "3e", 0.5, 0, 0], ["O", "6i", 0.1744, 0.8256, 0.6794]], "relaxed_in": "r²SCAN", "starting_structure": "a calculated one from the Alexandria database"}, "values": {"refractive_index_at_long_wavelengths": 2.03, "electronic_permittivity": 4.13, "refractive_index_at_589_nm": 2.08, "birefringence_at_long_wavelengths": 0.0, "birefringence_at_589_nm": 0.001, "abbe_number": 28, "onset_of_direct_absorption_at_1_per_μm_eV": 4.66, "onset_above_band_gap_eV": 0.32, "onset_of_direct_absorption_at_10_per_μm_eV": 5.14, "direct_absorption_at_589_nm_per_μm": 0, "efficiency_of_an_ideal_solar_cell_0.5_μm_thick_by_direct_absorption_percent": 0.0}, "ground_state": {"method": "r²SCAN", "program": "dft", "energy_above_hull_meV_per_atom": 11, "magnetic_order": "none"}, "notes_on_the_results": {"notes": ["Every transition is moved up by 1.10 eV, which makes the least direct gap 4.54 eV, as in HSE06. The band gap in HSE06 is 4.34 eV, and without phonons nothing is absorbed between the two.", "The transition across r²SCAN's least direct gap, at A, is weak: its Kane energy 2|p|²/m is 0.09 eV, as a mean over polarisations (0.11 across c and 0.05 along c). Several states lie at each end, and the Kane energy is summed over those at one end. The first transition at that point whose mean Kane energy is 1 eV or more lies 0.84 eV higher.", "Some polarisation reaches 1 per μm at 4.65 eV, and at 4.83 eV all of them do, a spread of 0.18 eV. By axis, it is first reached at 4.65 eV across c and 4.83 eV along c.", "Up to 12 eV, the mean ε₂, smoothed by 0.1 eV, has peaks of 8.6 at 5.9 eV and 4.3 at 11.3 eV.", "Spin–orbit coupling, which is left out, narrows the least direct gap by 0.26 eV, and may move the onsets by as much."]}, "run_times": {"this_property": ["HSE06 single point with band energies (15 atoms, 36 k-points, bands at 3 k-points): 38 s on 16 vCPUs (AMD EPYC).", "r²SCAN single point with independent-particle optics (15 atoms, 100 k-points, 128 bands, k·p interpolation between the k-points): 1.7 min on 4 vCPUs (Intel Xeon).", "r²SCAN single point with independent-particle optics (15 atoms, 100 k-points, 1 k-point for the optics, 46 empty bands): 35 s on 4 vCPUs (Intel Xeon).", "Together these used 19 vCPU-minutes."]}}